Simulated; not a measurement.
{"formula": "NpSnBr5", "space_group": "P2_1/m", "property": "band gap", "method": {"name": "HSE06, without phonons or spin–orbit coupling", "program": "dft", "known_error": "We have no test on such magnets, and in our tests on four magnetic dioxides of actinides HSE06 missed the measured gap by 0.3 eV on average."}, "notes": ["The least direct gap is taken within one spin.", "HSE06's band edges were sought on its k-mesh, at points where the ground state's bands lie at or near their edges, and where its own levels pointed to a narrower gap. So a place that symmetry doesn't fix is usually taken from those bands, and is only rough.", "Spin–orbit coupling, which is left out, splits a partly filled f shell, and may change this gap markedly.", "Coordinates of k are in the reciprocal axes of the conventional cell.", "The remaining notes are on the crystal's structure and ground state.", "A partly filled 5f shell has several states in r²SCAN, and a calculation can end in one that is up to 0.1 eV per atom above the lowest, with another gap and another ranking of the magnetic orders.", "The ground state's moments on neptunium are the spins alone, without the orbital moments that spin–orbit coupling brings. The real moments on neptunium, and their order, may be quite different, or they may vanish.", "r²SCAN puts the filled 5f levels of neptunium too high and the empty ones too low, so the real gap may be much wider than r²SCAN's, as it was by 1.5 to 2 eV in our tests of three dioxides.", "r²SCAN+rVV10 can choose the wrong magnetic order, or give one to a crystal that really has none."], "caution": "The crystal's structure or ground state is in some doubt; see the notes after the results.", "structure": {"cell": {"a": 7.755, "b": 4.343, "c": 13.476, "beta": 89.19}, "sites": [["Np", "2e", 0.0832, 0.25, 0.1531], ["Sn", "2e", 0.5829, 0.25, 0.6367], ["Br", "2e", 0.1378, 0.25, 0.7797], ["Br", "2e", 0.1414, 0.25, 0.373], ["Br", "2e", 0.4465, 0.25, 0.1746], ["Br", "2e", 0.6587, 0.25, 0.4298], ["Br", "2e", 0.81, 0.25, 0.9879]], "relaxed_in": "r²SCAN+rVV10", "starting_structure": "a calculated one from the Alexandria database"}, "values": {"band_gap_eV": 2.85, "gap_type": "indirect, but nearly direct", "valence_top_at": "near k = (0, 0.15, 0)", "conduction_bottom_at": "zone-boundary point k = (0.5, 0, 0.5)", "least_direct_gap_eV": 2.88, "least_direct_gap_at": "zone-boundary point k = (0.5, 0, 0.5)", "band_gap_with_spin_orbit_eV": null}, "ground_state": {"method": "r²SCAN+rVV10", "program": "dft", "energy_above_hull_meV_per_atom": 57, "band_gap_eV": 1.76, "band_gap_with_spin_orbit_eV": 1.43, "magnetic_order": "ferromagnetic", "kind_of_order_is_decided_in_this_method": false}, "notes_on_the_results": {"notes": ["Both edges belong to the majority spin.", "HSE06 with spin–orbit coupling isn't set up here for magnets. The change that the coupling makes in r²SCAN+rVV10 would leave a gap of 2.52 eV, but what it does to this partly filled shell there needn't hold in HSE06.", "The remaining notes are on the crystal's structure and ground state.", "Its orders lie further apart than couplings of spins could put them, mostly by their fillings of the 5f orbitals, so the order is in doubt."]}, "run_times": {"this_property": ["HSE06 single point with band energies, 2 runs (14 atoms, 18 k-points, bands at 10 k-points, spin-polarised): 11 to 16 min each on 16 vCPUs (Intel Xeon).", "PBEsol+U single point, 2 runs (14 atoms, 6 k-points, spin-polarised): 14 s to 3.5 min each on 4 vCPUs (Intel Xeon).", "PBEsol+U search for the lowest filling of the orbitals (14 atoms, 6 k-points, spin-polarised, light settings): 2.5 min on 4 vCPUs (Intel Xeon).", "Together these used 7.5 vCPU-hours."]}}